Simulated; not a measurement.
{"formula": "Sn3As4", "space_group": "P-43m", "property": "Seebeck coefficient against doping and temperature", "of": {"carriers": "holes"}, "method": {"name": "Boltzmann equation at a constant relaxation time, on r²SCAN's bands with spin–orbit coupling and without rVV10", "program": "The DFT code and BoltzTraP2 26.3.1", "known_error": "In our tests on 18 doped crystals with gaps under 1 eV in r²SCAN, it missed 76 measured coefficients by 24 μV/K in the median, and nine in ten by under 100."}, "notes": ["BoltzTraP2 interpolated the bands from 212 k-points that symmetry leaves distinct, and misses further points near the edges by about 2 meV.", "Each mass is that of one parabolic band with as many holes and the same conductivity or Seebeck coefficient. Those are of the holes alone, and count the undoped crystal's own among them.", "While one sign of carrier conducts, the coefficient depends on how the relaxation time changes with energy, and not on its length. The second set of values has scattering in proportion to the density of states, which in doped crystals missed measurements by more, nearly always falling short, and sometimes had the wrong sign.", "Doping only moves the Fermi level in the static crystal's bands, which is crude at 10²¹ per cm³. Phonon drag and polarons are left out, and whether the crystal can be so doped or so heated isn't calculated."], "caution": "Some of these results are doubtful; see the notes after them.", "structure": {"cell": {"a": 5.777}, "sites": [["Sn", "3c", 0, 0.5, 0.5], ["As", "4e", 0.2141, 0.2141, 0.2141]], "relaxed_in": "r²SCAN+rVV10", "starting_structure": "a calculated one from the Materials Project"}, "values": {"net_doping_per_cm3": [1e+18, 1e+19, 1e+20, 1e+21], "seebeck_coefficient_microvolt_per_K": {"300 K": [642, 444, 248, 69], "600 K": [707, 512, 314, 126], "900 K": [138, 532, 357, 167]}, "seebeck_coefficient_with_scattering_by_density_of_states_microvolt_per_K": {"300 K": [612, 416, 231, 57], "600 K": [653, 491, 294, 98], "900 K": [-364, 384, 324, 128]}, "conductivity_over_relaxation_time_1e18_per_ohm_m_s": {"300 K": [0.042, 0.42, 4.1, 40], "600 K": [0.041, 0.4, 4.0, 40], "900 K": [0.1, 0.4, 3.9, 38]}, "undoped_seebeck_coefficient_microvolt_per_K": {"600 K": -258, "900 K": -170}, "undoped_seebeck_coefficient_with_scattering_by_density_of_states_microvolt_per_K": {"600 K": -658, "900 K": -436}, "undoped_conductivity_over_relaxation_time_1e18_per_ohm_m_s": {"600 K": 0.0038, "900 K": 0.11}, "undoped_carriers_of_each_sign_per_cm3": {"600 K": 3e+16, "900 K": 9e+17}, "fermi_level_below_the_valence_band_top_eV": {"300 K": [-0.13, -0.07, -0.01, 0.12], "600 K": [-0.31, -0.19, -0.07, 0.1], "900 K": [-0.47, -0.33, -0.14, 0.08]}, "conductivity_mass_in_electron_masses": {"300 K": [0.67, 0.67, 0.68, 0.7], "600 K": [0.7, 0.7, 0.7, 0.71], "900 K": [0.72, 0.72, 0.72, 0.74]}, "seebeck_mass_in_electron_masses": {"300 K": [3.2, 3.2, 3.1, 2.4], "600 K": [2.7, 2.7, 2.6, 2.4], "900 K": [2.5, 2.5, 2.5, 2.4]}, "highest_power_factor_over_relaxation_time_1e10_W_per_m_K2_s": {"300 K": 30, "600 K": 65, "900 K": 110}, "doping_at_that_power_factor_per_cm3": {"300 K": 3e+20, "600 K": 7e+20, "900 K": 1e+21}, "seebeck_coefficient_at_that_power_factor_microvolt_per_K": {"300 K": 166, "600 K": 158, "900 K": 167}, "gap_of_these_bands_eV": 0.83}, "ground_state": {"method": "r²SCAN+rVV10", "program": "dft", "energy_above_hull_meV_per_atom": 14, "magnetic_order": "none"}, "notes_on_the_results": {"notes": ["The undoped crystal's own electrons and holes change the coefficient by 10 μV/K or more up to 10¹⁹ per cm³ at 900 K, and the second set's often at heavier doping and lower temperature too. Those values hang on the gap, and on giving electrons and holes the same relaxation time. r²SCAN usually makes a gap too narrow. HSE06 gives these bands a gap of 1.09 eV.", "The bands have a gap of 0.83 eV, against a gap of 0.85 eV without spin–orbit coupling.", "Within 0.3 eV of their top, the valence bands have maxima at a point near k = (0.18, 0.18, 0) (12 valleys, in one spin–orbit branch), at a point near k = (0.18, 0.18, 0) (12 valleys, in one spin–orbit branch, 0.01 eV lower), at Γ (one valley, 0.05 eV lower), at a point near k = (0.5, 0.39, 0.39) (12 valleys, in one spin–orbit branch, 0.28 eV lower) and further off at other points. Here k is in the reciprocal axes of the conventional cell. Valleys with a barrier of under 15 meV between them count as one. Where the coupling parts the spins, a valley that is named for a point may lie beside it.", "The undoped values hang on the gap, and the coefficient above all on the assumption that electrons and holes have the same relaxation time. At 600 K they hold only for a perfect crystal, since a real one's defects can outnumber so few carriers. At 300 K the gap is too wide for the sums to give them.", "The highest power factor is sought among the dopings of 10¹⁷ to 10²¹ per cm³ that give the coefficient the carriers' own sign, and leave the Fermi level within 0.5 eV of the gap. At 900 K it is still rising at one of those limits.", "The remaining notes are on the crystal's structure and ground state.", "At its size, the gap in r²SCAN+rVV10 is typically 20 to 40% too narrow, by our tests, and can be under half the real one."]}, "run_times": {"this_property": ["r²SCAN single point, 2 runs (7 atoms): 6 s (54 k-points) and 8 s (256 k-points) on 4 vCPUs (AMD EPYC).", "r²SCAN single point with band energies, 3 runs (7 atoms, 108 k-points): from 7 s (bands at 9 k-points) to 11 s (bands at 49 k-points) on 4 vCPUs (AMD EPYC), summing to 25 s.", "r²SCAN+SOC single point with band energies, 3 runs (7 atoms, 5×5×5 k-mesh): from 9 s (bands at 19 k-points) to 37 s (bands at 131 k-points) on 16 vCPUs (AMD EPYC), summing to 60 s.", "r²SCAN+SOC single point with band energies (7 atoms, 5×5×5 k-mesh, bands at 8 k-points): 19 s on 4 vCPUs (AMD EPYC).", "BoltzTraP2, band interpolation and Boltzmann transport (7 atoms, 22 bands, 212 irreducible k-points): 11 s on 4 vCPUs (Intel Xeon).", "BoltzTraP2, band interpolation and search for valleys (7 atoms, 22 bands, 212 irreducible k-points): 12 s on 4 vCPUs (Intel Xeon).", "Together these used 21 vCPU-minutes."]}}